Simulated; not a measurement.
{"formula": "LaCo6Ge4", "space_group": "P-6m2", "property": "Bader charges", "method": {"name": "r²SCAN, with Bader's analysis of the density", "program": "our DFT code", "known_error": "In our tests on over 100 crystals, our DFT code's and VASP's mean charges of an element differed by 0.01 e in the median, and by about 0.3 e at most, in perchlorates, where our DFT code's match a calculation with all the electrons."}, "notes": ["Sites are numbered by element in the order of the structure's list, and are given only where an element's atoms differ by 0.05 e or more.", "A Bader charge is not an oxidation state: in a salt it's usually smaller, and in an alloy it also counts how the atoms share the space.", "Our own script averages the atoms' charges, and gives any maximum of the density on a bond between two like atoms of a non-metal or metalloid to those atoms.", "Electrons between the atoms, as in an electride, count as an atom's unless the density has a maximum there.", "The remaining notes are on the crystal's structure and ground state.", "r²SCAN puts the magnetic metals Cr, Fe and Co too low in energy beside many of their compounds, so one that has been made can seem unstable, most of all where that element is among its competing phases.", "r²SCAN can give a metal moments that are too large, or that the real one lacks, and can choose the wrong order."], "caution": "The crystal's structure or ground state is in some doubt; see the notes after the results.", "structure": {"cell": {"a": 6.806, "c": 3.825}, "sites": [["La", "1a", 0, 0, 0], ["Co", "3j", 0.5377, 0.4623, 0], ["Co", "3k", 0.2105, 0.7895, 0.5], ["Ge", "1c", "1/3", "2/3", 0], ["Ge", "3k", 0.8026, 0.1974, 0.5]], "relaxed_in": "r²SCAN", "starting_structure": "a guess, made by putting other elements into another crystal's structure, and relaxing or resizing it with learned potentials"}, "values": {"mean_charges_e": {"La": 1.44, "Co": -0.06, "Ge": -0.27}, "charges_of_unlike_sites_e": {"Co1": -0.04, "Co2": -0.07, "Ge1": -0.19, "Ge2": -0.3}, "mean_basin_volumes_Å3": {"La": 19.3, "Co": 12.3, "Ge": 15.1}}, "ground_state": {"method": "r²SCAN", "program": "our DFT code", "energy_above_hull_meV_per_atom": 81, "magnetic_order": "antiferromagnetic"}, "notes_on_the_results": {"notes": ["The remaining notes are on the crystal's structure and ground state.", "A non-collinear magnetic order, of which none was calculated, is likely to be lower.", "In its magnetic order, a distortion strains the crystal by up to 0.3% and shifts atoms by up to 0.02 Å, which is averaged out in the structure that is given."]}, "run_times": {"this_property": ["Our DFT code, r²SCAN single point with Bader charges (22 atoms, 300 k-points, spin-polarised): 3.2 min on 16 vCPUs (AMD EPYC)."]}}